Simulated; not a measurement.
{"formula": "Cs2K3TlBr6", "space_group": "C2/m", "property": "electric field gradients and quadrupole couplings", "method": {"name": "r²SCAN+rVV10", "program": "dft", "known_error": "In our tests on 74 crystals, 83 quadrupole couplings of various elements lay typically 10% from the measured ones, and within 25% four times in five, though small ones can be far off."}, "notes": ["The gradients are for atoms at rest. Vzz is the tensor's principal value of largest size. A coupling is the size of eQVzz/h, for the isotope's tabulated quadrupole moment Q (Stone, IAEA, INDC(NDS)-0833, 2021). A site's number counts its element's sites in the structure's order.", "Spin–orbit coupling is left out, which can move the gradients at and beside Tl. In our tests it moved some heavy elements' by next to nothing, and Bi's in Bi₂Se₃ by over half.", "We haven't compared a gradient at Tl with measurement, so the known error doesn't cover it.", "The remaining notes are on the crystal's structure and ground state.", "Without spin–orbit coupling, the gap in r²SCAN+rVV10 of a halide of Tl or Pb is typically about 10% too narrow.", "With spin–orbit coupling a gap in r²SCAN+rVV10 is usually too narrow, so it needn't be nearer the real one than the gap without."], "values": {"sites": {"Cs": {"Vzz_1e21_V_per_m2": -3.51, "asymmetry": 0.49, "isotope": "133Cs", "quadrupole_coupling_size_MHz": 0.291, "highest_NQR_line_MHz": 0.061}, "K1": {"Vzz_1e21_V_per_m2": -0.93, "asymmetry": 0.01, "isotope": "39K", "quadrupole_coupling_size_MHz": 1.35, "highest_NQR_line_MHz": 0.676}, "K2": {"Vzz_1e21_V_per_m2": -0.5, "asymmetry": 0.76, "isotope": "39K", "quadrupole_coupling_size_MHz": 0.724, "highest_NQR_line_MHz": 0.395}, "Tl": {"Vzz_1e21_V_per_m2": -2.51, "asymmetry": 0.67}, "Br1": {"Vzz_1e21_V_per_m2": -0.65, "asymmetry": 0.6, "Vzz_axis": "at 70° to its shortest bond (to K)", "isotope": "79Br", "quadrupole_coupling_size_MHz": 4.89, "highest_NQR_line_MHz": 2.59}, "Br2": {"Vzz_1e21_V_per_m2": 4.37, "asymmetry": 0.03, "Vzz_axis": "along its bonds to K and Tl", "isotope": "79Br", "quadrupole_coupling_size_MHz": 32.6, "highest_NQR_line_MHz": 16.3}, "Br3": {"Vzz_1e21_V_per_m2": -4.52, "asymmetry": 0.25, "Vzz_axis": "along its bonds to Cs and K", "isotope": "79Br", "quadrupole_coupling_size_MHz": 33.7, "highest_NQR_line_MHz": 17.0}}}, "structure": {"cell": {"a": 20.991, "b": 4.751, "c": 9.673, "beta": 104.55}, "sites": [["Cs", "4i", 0.3346, 0, 0.1688], ["K", "2a", 0, 0, 0], ["K", "4i", 0.3328, 0, 0.6635], ["Tl", "2c", 0, 0, 0.5], ["Br", "4i", 0.1599, 0, 0.1011], ["Br", "4i", 0.1668, 0, 0.5639], ["Br", "4i", 0.4931, 0, 0.7474]], "relaxed_in": "r²SCAN+rVV10", "starting_structure": "a calculated one from the Alexandria database"}, "ground_state": {"method": "r²SCAN+rVV10", "program": "dft", "energy_above_hull_meV_per_atom": 32, "magnetic_order": "none"}, "notes_on_the_results": {"notes": ["By Löwdin's projections, Br1's p orbital along the axis of Vzz holds 1.87 electrons, and the two across it 1.87 each on average; Br2's p orbital along the axis of Vzz holds 1.85 electrons, and the two across it 1.87 each on average; Br3's p orbital along the axis of Vzz holds 1.88 electrons, and the two across it 1.85 each on average. These counts move charge from anions to cations, so they compare only between sites with like neighbours, and to about 0.03 electron. In our tests an imbalance of under 0.2 electron followed the gradient poorly."]}, "run_times": {"this_property": ["r²SCAN+rVV10 single point with electric field gradients (12 atoms, 96 k-points): 19 s on 16 vCPUs (Intel Xeon).", "r²SCAN+rVV10 single point (12 atoms, 96 k-points): 20 s on 16 vCPUs (Intel Xeon).", "Together these used 10 vCPU-minutes."]}}